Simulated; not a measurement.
{"formula": "PbMg3Br8", "space_group": "R-3m", "property": "refractive index and optical absorption", "method": {"name": "r²SCAN+rVV10 by independent particles, moved to HSE06's gap, without excitons, local fields, phonons or spin–orbit coupling", "program": "dft", "known_error": "In our tests on 54 crystals with direct gaps over 1.2 eV, it missed the refractive index measured below the gap by 3% on average, while Abbe numbers were about a quarter too high, and absorption near the edge was often only half the measured."}, "notes": ["Local fields would lower the index and the absorption most for light polarised perpendicular to its layers. In our tests on four layered semiconductors, that index less the one within the layers was 0.2 to 0.6 too high, so a large birefringence may be half the real one, and a small one many times too small or of the wrong sign.", "The onsets share the error of HSE06's gap. In our tests on ten halides of Tl or Pb, HSE06 without spin–orbit coupling missed the measured gap by 0.3 eV on average, either way.", "In our tests on five halides of Tl or Pb, HSE06's gap with the coupling was 0.4 to 1.0 eV narrower than the measured one.", "Coordinates of k are in the reciprocal axes of the conventional cell.", "The remaining notes are on the crystal's structure and ground state.", "Without spin–orbit coupling, the gap in r²SCAN+rVV10 of a halide of Tl or Pb is typically about 10% too narrow.", "With spin–orbit coupling a gap in r²SCAN+rVV10 is usually too narrow, so it needn't be nearer the real one than the gap without."], "caution": "Some of these results are doubtful; see the notes after them.", "structure": {"cell": {"a": 8.012, "c": 18.82}, "sites": [["Pb", "3a", 0, 0, 0], ["Mg", "9e", 0.5, 0, 0], ["Br", "6c", 0, 0, 0.2541], ["Br", "18h", 0.1513, 0.8487, 0.5851]], "relaxed_in": "r²SCAN+rVV10", "starting_structure": "a calculated one from the Alexandria database"}, "values": {"refractive_index_at_long_wavelengths": 1.95, "electronic_permittivity": 3.79, "refractive_index_at_589_nm": 2.0, "refractive_index_at_589_nm_by_polarisation": {"across c": 2.02, "along c": 1.95}, "birefringence_at_long_wavelengths": 0.066, "birefringence_at_589_nm": 0.074, "abbe_number": 25, "onset_of_direct_absorption_at_1_per_μm_eV": 4.64, "onset_above_band_gap_eV": 0.41, "onset_of_direct_absorption_at_10_per_μm_eV": 4.84, "direct_absorption_at_589_nm_per_μm": 0, "efficiency_of_an_ideal_solar_cell_0.5_μm_thick_by_direct_absorption_percent": 0.0}, "ground_state": {"method": "r²SCAN+rVV10", "program": "dft", "energy_above_hull_meV_per_atom": 46, "magnetic_order": "none"}, "notes_on_the_results": {"notes": ["Every transition is moved up by 0.47 eV, which makes the least direct gap 4.64 eV, as in HSE06. The band gap in HSE06 is 4.23 eV, and without phonons nothing is absorbed between the two.", "The transition across r²SCAN+rVV10's least direct gap, at the zone-boundary point k = (0.5, 0, 0.5), is allowed: its Kane energy 2|p|²/m is 1.86 eV, as a mean over polarisations (2.7 across c and 0.29 along c).", "The polarisations' onsets lie close together: their spread, from where one reaches 1 per μm to where all do, is 0.06 eV.", "Up to 12 eV, the mean ε₂, smoothed by 0.1 eV, has 6 peaks, of which the lowest in energy and the most prominent are 1.7 at 5.0 eV, 4.5 at 5.6 eV, 4.3 at 6.6 eV and 6.0 at 9.5 eV.", "Spin–orbit coupling, which is left out, narrows the least direct gap by 0.54 eV, and may move the onsets by as much.", "The remaining notes are on the crystal's structure and ground state.", "The crystal's relaxation began in space group C2/m with 12 atoms in the primitive cell, and ended within 0.03 Å of the higher symmetry of space group R-3m."]}, "run_times": {"this_property": ["HSE06 single point with band energies (12 atoms, 16 k-points, bands at 7 k-points): 18 s on 16 vCPUs (AMD EPYC).", "r²SCAN+rVV10 single point with independent-particle optics (12 atoms, 48 k-points, 12-point k-mesh for the optics, 112 bands, k·p interpolation between the k-points): 64 s on 4 vCPUs (Intel Xeon).", "r²SCAN+rVV10 single point with independent-particle optics (12 atoms, 48 k-points, 1 k-point for the optics, 31 empty bands): 34 s on 4 vCPUs (Intel Xeon).", "Together these used 11 vCPU-minutes."]}}